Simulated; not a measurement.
{"formula": "Gd4Po3S4", "space_group": "C2/m", "property": "relaxed structure and formation energy", "method": {"name": "r²SCAN+rVV10", "program": "our DFT code", "known_error": "On compounds with a large volume per atom in our tests, it missed measured formation enthalpies by 0.06 eV per atom and volumes by 1.7% on average."}, "notes": ["DFT took every step of the relaxation. No distortion of lower symmetry was looked for, except any that an order of spins or orbitals brings, so the crystal may be unstable against one.", "The values with spin–orbit coupling rest on a further run, with no atom moved and the spins started along c. All the others leave it out. In our tests on six compounds, our DFT code and VASP differed by 0.01 eV per atom on average in the coupling's effect on the formation energy.", "The hull is built from a list of measured and predicted phases of these elements, in the same method. Most of those were relaxed by a learned potential and then loosely by DFT, which in a few left the potential's cell as it was.", "Without spin–orbit coupling, which lowers free atoms of Tl, Pb, Bi and Po, the cohesive energy is too high.", "The density takes Po's mass number as 209.", "A label such as Po1 counts that element's sites, in the structure's order.", "Our list of phases has no other structure of this formula, so none was compared.", "Nearly all the compounds of Po from which the hull is built are copies of like elements' compounds, so a missing competing phase is likelier than usual.", "Polonium has no stable isotope, so this crystal is radioactive.", "Without spin–orbit coupling, the gap in r²SCAN+rVV10 of a compound of Pb, Bi or Po can be far wider than the real one, as it is in PbTe and Bi₂Te₃.", "With spin–orbit coupling a gap in r²SCAN+rVV10 is usually too narrow, so it needn't be nearer the real one than the gap without.", "r²SCAN+rVV10 can choose the wrong magnetic order, or give one to a crystal that really has none."], "caution": "Some of these results are doubtful; see the notes after them.", "values": {"formation_energy_eV_per_atom": -1.866, "energy_above_hull_meV_per_atom": 0, "cohesive_energy_eV_per_atom": 5.21, "band_gap_eV": 1.35, "gap_is_direct": true, "least_direct_gap_eV": 1.35, "density_g_per_cm3": 7.2, "volume_Å3_per_atom": 29.01, "magnetic_order": "antiferromagnetic", "kind_of_order_is_decided_in_this_method": true, "net_moment_μB_per_formula_unit": 0.0, "formation_energy_with_spin_orbit_eV_per_atom": -1.821, "band_gap_with_spin_orbit_eV": 1.08, "dimensions_of_bonding": 3, "is_polar": false, "nearest_neighbours_Å": {"Gd–S": 2.71, "Po–Po": 3.0, "Gd–Po": 3.19}, "neighbours": {"Gd": "4 S at 2.71 to 2.77 Å and 3 Po (1 at 3.19, 1 at 3.41 and 1 at 3.44 Å) [GdS₄, all to one side, with angles of 79 to 147°]", "Po1": "4 Gd at 3.19 Å [square]", "Po2": "1 Po at 3.00 Å and 4 Gd (2 at 3.41 and 2 at 3.44 Å)", "S1": "4 Gd (2 at 2.74 and 2 at 2.76 Å)", "S2": "4 Gd (2 at 2.71 and 2 at 2.77 Å)"}, "lowest_mixture_of_other_formulas": [{"formula": "Gd2S3", "space_group": "Pnma", "share_of_atoms": 0.455, "formation_energy_eV_per_atom": -2.392, "structure_is_from": "the Materials Project"}, {"formula": "Gd2Po5", "space_group": "Cmcm", "share_of_atoms": 0.318, "formation_energy_eV_per_atom": -0.982, "structure_is_by_analogy": true}, {"formula": "Gd2PoS2", "space_group": "P-3m1", "share_of_atoms": 0.227, "formation_energy_eV_per_atom": -2.035, "structure_is_by_analogy": true}], "energy_above_that_mixture_meV_per_atom": -4}, "structure": {"cell": {"a": 6.798, "b": 14.157, "c": 6.778, "beta": 101.98}, "sites": [["Gd", "8j", 0.2376, 0.3379, 0.7435], ["Po", "2a", 0, 0, 0], ["Po", "4i", 0.3591, 0, 0.643], ["S", "4g", 0, 0.2786, 0], ["S", "4h", 0, 0.2136, 0.5]], "relaxed_in": "r²SCAN+rVV10", "before_relaxation": {"source": "a guess, made by putting other elements into another crystal's structure, with its cell estimated from like compounds, by learned potentials and a fit to DFT's volumes", "space_group": "C2/m", "cell": {"a": 6.876, "b": 14.229, "c": 6.859, "beta": 102.53}, "sites": [["Gd", "8j", 0.241, 0.3394, 0.7455], ["Po", "2a", 0, 0, 0], ["Po", "4i", 0.3693, 0, 0.6324], ["S", "4g", 0, 0.2808, 0], ["S", "4h", 0, 0.214, 0.5]]}}, "notes_on_the_results": {"notes": ["Through its 4 S, Gd shares edges with 4 Gd, and corners with 4 Gd (Gd–S–Gd 99 to 149°). That count leaves out Po.", "The formation energy is relative to ferromagnetic hcp Gd, simple cubic Po and orthorhombic S₈.", "The relaxed crystal is itself among the listed phases, one built by analogy with a form of Dy₄Te₃S₄.", "In rougher runs, whose k-points may differ, another magnetic order lies only 1.3 meV per Gd above the one that is given, and has a gap in r²SCAN+rVV10 that is about 0.6 eV narrower.", "The band gap is direct, at the zone-boundary point k = (0, 0, 0.5). Here k is in the reciprocal axes of the conventional cell."]}, "run_times": {"relaxation_and_ground_state": ["Our DFT code, r²SCAN+rVV10 single point, 9 runs (11 atoms, spin-polarised): from 42 s (3×3×3 k-mesh, light settings) to 2.4 min (32 k-points) on 4 vCPUs (Intel Xeon), summing to 9.8 min.", "Our DFT code, r²SCAN+rVV10 single point, 15 runs (spin-polarised): from 19 s (22 atoms, 12 k-points, light settings) to 87 s (11 atoms, 135 k-points) on 16 vCPUs, summing to 8.6 min.", "Our DFT code, r²SCAN+rVV10 relaxation (11 atoms, 32 k-points, spin-polarised, 11 steps): 3.8 min on 16 vCPUs (Intel Xeon).", "Our DFT code, r²SCAN+rVV10 single point with band energies, 3 runs (11 atoms, spin-polarised): from 46 s (3×3×3 k-mesh, bands at 11 k-points) to 2.4 min (135 k-points, bands at 80 k-points) on 16 vCPUs (Intel Xeon), summing to 5.1 min.", "Our DFT code, r²SCAN+rVV10+SOC single point with band energies, 2 runs (11 atoms, 3×3×3 k-mesh): 4.0 min (bands at 11 k-points) and 31 min (with a search for the band edges over many further k-points) on 16 vCPUs (Intel Xeon).", "Together these used 15 vCPU-hours."]}}